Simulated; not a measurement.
{"formula": "CrTiO3", "space_group": "P1", "property": "lattice thermal conductivity", "of": {"temperature_K": 300}, "method": {"name": "the phonons' Boltzmann equation with three-phonon, four-phonon and isotope scattering but none by spins, and wave-like tunnelling between branches, on forces from r²SCAN+U", "program": "The DFT code, phono3py 4.13 and FourPhonon 1.3, with our own scripts for the force constants", "known_error": "Our test against measurement left out runs that failed such a check."}, "notes": ["The forces are those of the antiferromagnetic state that was calculated, at 0 K. Heat that the spins carry is left out, and so is their scattering of phonons. That scattering would lower the lattice's part, above all where the spins are disordered. In our test at 300 K, MnF₂, MnO and MnTe, and NiO and Fe₂O₃ with a U, came out at 0.7 to 1.4 times their measured conductivities, but Cr₂O₃ at 3.4 times.", "The crystal is taken as perfectly ordered, and any mixing of its elements on one kind of site, as in a solid solution, would usually lower the conductivity, and greatly if their masses differ widely.", "An element's sites are numbered in the order in which the structure lists them.", "Wavevectors q are in the reciprocal axes of the conventional cell.", "The remaining notes are on the crystal's structure and ground state.", "The crystal's structure is within 0.1 Å of space group P-1.", "In our tests on oxides, the gap in r²SCAN with a U missed measured ones by 0.5 eV on average, and was about as often too wide as too narrow.", "r²SCAN+U can choose the wrong magnetic order, or give one to a crystal that really has none.", "With a U, an order of the d orbitals can distort a crystal far more than it really does."], "caution": "Some of these results are doubtful; see the notes after them.", "structure": {"cell": {"a": 5.044, "b": 5.051, "c": 5.416, "alpha": 63.62, "beta": 63.24, "gamma": 60.21}, "sites": [["Cr", "1a", 0, 0, 0], ["Cr", "1a", 0.3109, 0.3073, 0.0706], ["Ti", "1a", 0.5062, 0.5144, 0.4756], ["Ti", "1a", 0.8122, 0.7907, 0.5949], ["O", "1a", 0.0923, 0.4006, 0.791], ["O", "1a", 0.2106, 0.92, 0.2779], ["O", "1a", 0.3939, 0.7096, 0.7894], ["O", "1a", 0.5988, 0.2077, 0.288], ["O", "1a", 0.7102, 0.1048, 0.7897], ["O", "1a", 0.9134, 0.6061, 0.2704]], "relaxed_in": "r²SCAN+U (U = 1 eV on Cr and 1.4 eV on Ti)", "starting_structure": "a calculated one from the Open Quantum Materials Database"}, "values": {"conductivity_W_per_m_K": null}, "ground_state": {"method": "r²SCAN+U", "program": "dft", "energy_above_hull_meV_per_atom": 23, "magnetic_order": "antiferromagnetic"}, "notes_on_the_results": {"notes": ["The conductivity isn't settled, since the fitted force constants miss the cubic forces by 28.4%, where the limit is 25%. That is a failure of the fit, which in a magnet or a metal can come of the electrons changing their state as the atoms move.", "The solution itself came to 22.3 W/(m K), as a mean over directions. That and the figures below may be far off, and count as no values. The force constants were fitted to the forces in 142 randomly displaced supercells, with Born charges found by perturbation theory with PBEsol+U, on the crystal as relaxed in that, with a U of 2.8 eV on Cr and 4 eV on Ti.", "By direction, the solution came to 22.2 W/(m K) along a, 22.9 along b and 22.4 along c.", "The heat capacity is 2.99 MJ/(m³ K). In displacements as large as classical thermal motion's, the cubic forces are 15% of the harmonic ones. The strongest bonds set that figure, which says little of a loosely held atom. Over all the modes, most of which carry little heat, the phonons' widths are on average 0.8% of their frequencies. Four-phonon collisions make 3% of the scattering of those that carry the heat.", "Half of the heat is carried by phonons below 102 cm⁻¹, and nine tenths below 252, in a spectrum that reaches 700. Half is carried by free paths of over 66 nm, in modes that hold 1.1% of the heat capacity. Half is carried by phonons that are faster than 4.2 km/s, and half by those that live longer than 14 ps. These medians follow whichever modes still carry the heat, so more scattering can raise them.", "By frequency, in steps of 50 cm⁻¹ from zero, the shares of the heat are 13, 36, 24, 11, 5 and 6%, with 4% above 300. By branch, counted from the lowest at each wavevector, the first 6 carry 30, 25, 28, 3, 2 and 2%, and the other 24 together 11%.", "These are the 8 modes with the largest shares of the heat on this mesh of 1,089 wavevectors, each with its number of equivalent wavevectors, its frequency, speed and lifetime, and their joint share: branch 3 at q = (0, 0, 1/9), ×2, 64 cm⁻¹, 7.8 km/s, 70 ps, 2.7%; branch 3 at q = (1/11, 0, 0), ×2, 61 cm⁻¹, 8.2 km/s, 62 ps, 2.4%; branch 3 at q = (0, 1/11, 0), ×2, 62 cm⁻¹, 8.5 km/s, 56 ps, 2.3%; branch 3 at q = (1/11, 1/11, 1/9), ×2, 65 cm⁻¹, 8.1 km/s, 49 ps, 2.0%; branch 2 at q = (1/11, 1/11, 0), ×2, 38 cm⁻¹, 4.5 km/s, 130 ps, 1.5%; branch 2 at q = (0, 1/11, 1/9), ×2, 40 cm⁻¹, 4.2 km/s, 130 ps, 1.3%; branch 2 at q = (1/11, 1/11, 1/9), ×2, 37 cm⁻¹, 4.9 km/s, 79 ps, 1.2%; branch 1 at q = (1/11, 1/11, 0), ×2, 29 cm⁻¹, 4.0 km/s, 130 ps, 1.1%. The modes nearest Γ also stand for the longer waves that the mesh misses, so their shares, and those of the lowest frequencies, depend on the mesh.", "It would be 3% higher without four-phonon scattering, 1% higher with one isotope of each element, and the same by relaxation times, which treat every collision as resisting the flow. Tunnelling between modes gives 1% of it, or 0.24 W/(m K), which is left out of the shares of the heat above. Our own correction for the longest sound waves, which phono3py's mesh samples poorly, gives 13% of the conductivity. In grains of 100 nm, whose walls scatter every phonon, it is 12.5 W/(m K), or 56% as much. Of the heat in those grains, tunnelling aside, half is carried below 139 cm⁻¹ and nine tenths below 285, and the lowest three branches carry 71%. With tunnelling, the conductivity within such a grain is 12.2 W/(m K) along a, 12.9 along b and 12.5 along c.", "By the fitted force constants, the lowest optical mode at Γ is 226 cm⁻¹, with 74% of its kinetic energy on Ti (37% on Ti1 and 37% on Ti2) and 21% on Cr (12% on Cr2); and the lowest mode of the waves that double the cell, at q = (1/2, 1/2, 0), is 131 cm⁻¹, moving the atoms mostly along c, with 41% of its kinetic energy on Ti (24% on Ti1 and 17% on Ti2), 31% on Cr (16% on Cr1 and 15% on Cr2) and 28% on O. A mode can be low because its atoms are heavy, so these shares needn't show which atom is held most loosely.", "A separate calculation of its harmonic spectrum, by frozen waves, found no imaginary mode at its own wavevectors.", "The remaining notes are on the crystal's structure and ground state.", "The crystal's relaxation began in space group R-3 with 10 atoms in the primitive cell, and didn't keep that symmetry.", "The lowest calculated mixture of competing phases rests on the fitted energy of Cr, with which that metal's compounds are usually off by 0.1 eV for each of its atoms, and seldom by over 0.3. Alloys and other metal-rich compounds of Cr are left out in r²SCAN+U, and one of them might lower the mixture."]}, "run_times": {"this_property": ["Drawing of randomly displaced supercells: 4 s on 4 vCPUs (Intel Xeon).", "r²SCAN+U single point, 146 runs (spin-polarised): from 24 s (60 atoms, 2×2×2 k-mesh) to 7.2 min (100 atoms, 2×2×2 k-mesh) on 16 vCPUs, summing to 3.8 h.", "PBEsol+U single point, 4 runs (20 atoms, spin-polarised): from 12 s (24 k-points, light settings) to 43 s (60 k-points) on 4 vCPUs (AMD EPYC), summing to 1.8 min.", "PBEsol+U search for the lowest filling of the orbitals, 2 runs (20 atoms, 18 k-points, spin-polarised, light settings): 17 to 96 s each on 4 vCPUs (AMD EPYC).", "PBEsol+U relaxation, 2 runs (20 atoms, spin-polarised): 42 s (210 k-points, 2 steps) and 47 s (60 k-points, 9 steps) on 16 vCPUs (AMD EPYC).", "PBEsol+U single point with band energies, 3 runs (20 atoms, 210 k-points, spin-polarised): from 30 s (bands at 15 k-points) to 55 s (bands at 133 k-points) on 16 vCPUs (AMD EPYC), summing to 2.0 min.", "PBEsol+U DFPT permittivity and Born charges with their ground state (20 atoms, 80 k-points, further k-points of its own for the field's response, spin-polarised): 2.6 min on 16 vCPUs (AMD EPYC).", "phono3py and FourPhonon, phonon Boltzmann transport with three-phonon scattering and randomly sampled four-phonon processes, after a fit of force constants to given forces (10 atoms, 1,089 three-phonon q-points): 24 min on 16 vCPUs (AMD EPYC).", "Together these used 70 vCPU-hours."]}}